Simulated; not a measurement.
{"series": "Core levels after adsorption of SiHMe3 on monoclinic HfO₂(-111)", "what_changes": "how the surface is ended", "about": "These values are gathered from the members' own records, and the series may have further members that aren't given here. A pair of members is compared in the methods that have both. The methods disagree on it if two put it in opposite orders, each by more than any stated margin, and it's otherwise too close to tell if one is within that margin. Signs are counted likewise. A percentage is null where the mean size is within the margin. Agreement between methods doesn't show that they're right.", "quantities": [{"quantity": "Si 2p3/2 binding energy from the clean face's vacuum level, in eV", "methods_and_checks": ["Plane-wave PAW DFT in VASP 6.6.1, as the difference of total energies with and without a core hole, corrected on a surface for the hole's periodic images. Each functional takes the same structure, which r²SCAN+rVV10 in our DFT code relaxed, mostly from a learned potential's proposal. Each element's binding energies are tied to one measured line, so the functionals' agreement on their size shows little, and it's their changes between members that test them. The runs have a frozen core, and on our test molecules r²SCAN's 2p shifts of Al, Si, P and S were on average 6 to 7% larger than all-electron PySCF's, by up to 0.6 eV, and some metals' were off by as large a share or more. A small shift whose initial- and final-state parts nearly cancel can be off by a larger one. A member with unlike atoms of an element gives the sort that its note names. Unless the quantity names an element, that atom can be of another element from one member to the next, as the one that binds comes first. Outside metals each face has its own zero, its vacuum level, so a change of binding energy between faces includes that of their potentials, and spectra wouldn't show it as it stands. Members can differ in their site and coverage, and their own records have the known errors."], "members": [{"member": "bare monoclinic HfO₂(-111)", "note": "2p3/2 of Si in SiHMe3, bonded to H and 3 C; its sort is unchecked against measurements", "r²SCAN": 106.03, "HSE06": 106.07, "PBEsol": 105.98}, {"member": "fluorinated monoclinic HfO₂(-111), with 18.3 F per nm²", "note": "2p3/2 of Si in SiHMe3, bonded to H and 3 C; its sort is unchecked against measurements", "r²SCAN": 106.4, "HSE06": 106.47, "PBEsol": 106.35}, {"member": "hydroxylated monoclinic HfO₂(-111), with 2.3 terminal OH and 2.3 bridging OH per nm²", "note": "2p3/2 of Si in SiHMe3, bonded to H and 3 C; its sort is unchecked against measurements", "r²SCAN": 105.78, "HSE06": 105.83, "PBEsol": 105.72}], "agreement": {"margin": 0.1, "all methods": {"on_each_member's_sign": {"agree": 3, "disagree": 0}, "on_each_pair's_order": {"agree": 3, "disagree": 0}}, "HSE06 against r²SCAN": {"on_each_member's_sign": {"agree": 3, "disagree": 0}, "on_each_pair's_order": {"agree": 3, "disagree": 0}, "mean_difference": 0.0533, "mean_absolute_difference_as_percent_of_the_mean_size": 0.1, "mean_absolute_difference_in_changes_between_members_as_percent_of_their_mean_size": 4.8}, "PBEsol against r²SCAN": {"on_each_member's_sign": {"agree": 3, "disagree": 0}, "on_each_pair's_order": {"agree": 3, "disagree": 0}, "mean_difference": -0.0533, "mean_absolute_difference_as_percent_of_the_mean_size": 0.1, "mean_absolute_difference_in_changes_between_members_as_percent_of_their_mean_size": 1.6}}}, {"quantity": "shift from free SiHMe3's Si bonded to H and 3 C, in eV", "methods_and_checks": ["Plane-wave PAW DFT in VASP 6.6.1, as the difference of total energies with and without a core hole, corrected on a surface for the hole's periodic images. Each functional takes the same structure, which r²SCAN+rVV10 in our DFT code relaxed, mostly from a learned potential's proposal. Each element's binding energies are tied to one measured line, so the functionals' agreement on their size shows little, and it's their changes between members that test them. The runs have a frozen core, and on our test molecules r²SCAN's 2p shifts of Al, Si, P and S were on average 6 to 7% larger than all-electron PySCF's, by up to 0.6 eV, and some metals' were off by as large a share or more. A small shift whose initial- and final-state parts nearly cancel can be off by a larger one. A member with unlike atoms of an element gives the sort that its note names. Unless the quantity names an element, that atom can be of another element from one member to the next, as the one that binds comes first. Outside metals each face has its own zero, its vacuum level, so a change of binding energy between faces includes that of their potentials, and spectra wouldn't show it as it stands. Members can differ in their site and coverage, and their own records have the known errors."], "members": [{"member": "bare monoclinic HfO₂(-111)", "note": "2p3/2 of Si in SiHMe3, bonded to H and 3 C; counted from free SiHMe3's Si bonded to H and 3 C; its sort is unchecked against measurements", "r²SCAN": 0.06, "HSE06": 0.09, "PBEsol": -0.02}, {"member": "fluorinated monoclinic HfO₂(-111), with 18.3 F per nm²", "note": "2p3/2 of Si in SiHMe3, bonded to H and 3 C; counted from free SiHMe3's Si bonded to H and 3 C; its sort is unchecked against measurements", "r²SCAN": 0.43, "HSE06": 0.49, "PBEsol": 0.36}, {"member": "hydroxylated monoclinic HfO₂(-111), with 2.3 terminal OH and 2.3 bridging OH per nm²", "note": "2p3/2 of Si in SiHMe3, bonded to H and 3 C; counted from free SiHMe3's Si bonded to H and 3 C; its sort is unchecked against measurements", "r²SCAN": -0.19, "HSE06": -0.16, "PBEsol": -0.27}], "agreement": {"margin": 0.1, "all methods": {"on_each_member's_sign": {"agree": 2, "disagree": 0, "too_close_to_tell": 1}, "on_each_pair's_order": {"agree": 3, "disagree": 0}}, "HSE06 against r²SCAN": {"on_each_member's_sign": {"agree": 2, "disagree": 0, "too_close_to_tell": 1}, "on_each_pair's_order": {"agree": 3, "disagree": 0}, "mean_difference": 0.04, "mean_absolute_difference_as_percent_of_the_mean_size": 17.6, "mean_absolute_difference_in_changes_between_members_as_percent_of_their_mean_size": 4.8}, "PBEsol against r²SCAN": {"on_each_member's_sign": {"agree": 2, "disagree": 0, "too_close_to_tell": 1}, "on_each_pair's_order": {"agree": 3, "disagree": 0}, "mean_difference": -0.0767, "mean_absolute_difference_as_percent_of_the_mean_size": 33.8, "mean_absolute_difference_in_changes_between_members_as_percent_of_their_mean_size": 1.6}}}, {"quantity": "C 1s binding energy from the clean face's vacuum level, in eV", "methods_and_checks": ["Plane-wave PAW DFT in VASP 6.6.1, as the difference of total energies with and without a core hole, corrected on a surface for the hole's periodic images. Each functional takes the same structure, which r²SCAN+rVV10 in our DFT code relaxed, mostly from a learned potential's proposal. Each element's binding energies are tied to one measured line, so the functionals' agreement on their size shows little, and it's their changes between members that test them. The runs have a frozen core, and on our test molecules r²SCAN's 2p shifts of Al, Si, P and S were on average 6 to 7% larger than all-electron PySCF's, by up to 0.6 eV, and some metals' were off by as large a share or more. A small shift whose initial- and final-state parts nearly cancel can be off by a larger one. A member with unlike atoms of an element gives the sort that its note names. Unless the quantity names an element, that atom can be of another element from one member to the next, as the one that binds comes first. Outside metals each face has its own zero, its vacuum level, so a change of binding energy between faces includes that of their potentials, and spectra wouldn't show it as it stands. Members can differ in their site and coverage, and their own records have the known errors."], "members": [{"member": "bare monoclinic HfO₂(-111)", "note": "1s of C in SiHMe3, bonded to 3 H and Si; its sort is unchecked against measurements", "r²SCAN": 289.75, "HSE06": 289.78, "PBEsol": 289.76}, {"member": "fluorinated monoclinic HfO₂(-111), with 18.3 F per nm²", "note": "1s of C in SiHMe3, bonded to 3 H and Si; its sort is unchecked against measurements", "r²SCAN": 289.81, "HSE06": 289.85, "PBEsol": 289.82}, {"member": "hydroxylated monoclinic HfO₂(-111), with 2.3 terminal OH and 2.3 bridging OH per nm²", "note": "1s of C in SiHMe3, bonded to 3 H and Si; its sort is unchecked against measurements", "r²SCAN": 289.59, "HSE06": 289.62, "PBEsol": 289.6}], "agreement": {"margin": 0.1, "all methods": {"on_each_member's_sign": {"agree": 3, "disagree": 0}, "on_each_pair's_order": {"agree": 2, "disagree": 0, "too_close_to_tell": 1}}, "HSE06 against r²SCAN": {"on_each_member's_sign": {"agree": 3, "disagree": 0}, "on_each_pair's_order": {"agree": 2, "disagree": 0, "too_close_to_tell": 1}, "mean_difference": 0.0333, "mean_absolute_difference_as_percent_of_the_mean_size": 0.0, "mean_absolute_difference_in_changes_between_members_as_percent_of_their_mean_size": 4.5}, "PBEsol against r²SCAN": {"on_each_member's_sign": {"agree": 3, "disagree": 0}, "on_each_pair's_order": {"agree": 2, "disagree": 0, "too_close_to_tell": 1}, "mean_difference": 0.01, "mean_absolute_difference_as_percent_of_the_mean_size": 0.0, "mean_absolute_difference_in_changes_between_members_as_percent_of_their_mean_size": 0.0}}}, {"quantity": "shift from free SiHMe3's C bonded to 3 H and Si, in eV", "methods_and_checks": ["Plane-wave PAW DFT in VASP 6.6.1, as the difference of total energies with and without a core hole, corrected on a surface for the hole's periodic images. Each functional takes the same structure, which r²SCAN+rVV10 in our DFT code relaxed, mostly from a learned potential's proposal. Each element's binding energies are tied to one measured line, so the functionals' agreement on their size shows little, and it's their changes between members that test them. The runs have a frozen core, and on our test molecules r²SCAN's 2p shifts of Al, Si, P and S were on average 6 to 7% larger than all-electron PySCF's, by up to 0.6 eV, and some metals' were off by as large a share or more. A small shift whose initial- and final-state parts nearly cancel can be off by a larger one. A member with unlike atoms of an element gives the sort that its note names. Unless the quantity names an element, that atom can be of another element from one member to the next, as the one that binds comes first. Outside metals each face has its own zero, its vacuum level, so a change of binding energy between faces includes that of their potentials, and spectra wouldn't show it as it stands. Members can differ in their site and coverage, and their own records have the known errors."], "members": [{"member": "bare monoclinic HfO₂(-111)", "note": "1s of C in SiHMe3, bonded to 3 H and Si; counted from free SiHMe3's C bonded to 3 H and Si; its sort is unchecked against measurements", "r²SCAN": -0.17, "HSE06": -0.15, "PBEsol": -0.22}, {"member": "fluorinated monoclinic HfO₂(-111), with 18.3 F per nm²", "note": "1s of C in SiHMe3, bonded to 3 H and Si; counted from free SiHMe3's C bonded to 3 H and Si; its sort is unchecked against measurements", "r²SCAN": -0.12, "HSE06": -0.09, "PBEsol": -0.16}, {"member": "hydroxylated monoclinic HfO₂(-111), with 2.3 terminal OH and 2.3 bridging OH per nm²", "note": "1s of C in SiHMe3, bonded to 3 H and Si; counted from free SiHMe3's C bonded to 3 H and Si; its sort is unchecked against measurements", "r²SCAN": -0.33, "HSE06": -0.31, "PBEsol": -0.38}], "agreement": {"margin": 0.1, "all methods": {"on_each_member's_sign": {"agree": 2, "disagree": 0, "too_close_to_tell": 1}, "on_each_pair's_order": {"agree": 2, "disagree": 0, "too_close_to_tell": 1}}, "HSE06 against r²SCAN": {"on_each_member's_sign": {"agree": 2, "disagree": 0, "too_close_to_tell": 1}, "on_each_pair's_order": {"agree": 2, "disagree": 0, "too_close_to_tell": 1}, "mean_difference": 0.0233, "mean_absolute_difference_as_percent_of_the_mean_size": 11.3, "mean_absolute_difference_in_changes_between_members_as_percent_of_their_mean_size": 4.8}, "PBEsol against r²SCAN": {"on_each_member's_sign": {"agree": 3, "disagree": 0}, "on_each_pair's_order": {"agree": 2, "disagree": 0, "too_close_to_tell": 1}, "mean_difference": -0.0467, "mean_absolute_difference_as_percent_of_the_mean_size": 22.6, "mean_absolute_difference_in_changes_between_members_as_percent_of_their_mean_size": 4.8}}}, {"quantity": "shift from the substrate's own line, of a surface atom that the species has changed, in eV", "methods_and_checks": ["Plane-wave PAW DFT in VASP 6.6.1, as the difference of total energies with and without a core hole, corrected on a surface for the hole's periodic images. Each functional takes the same structure, which r²SCAN+rVV10 in our DFT code relaxed, mostly from a learned potential's proposal. Each element's binding energies are tied to one measured line, so the functionals' agreement on their size shows little, and it's their changes between members that test them. The runs have a frozen core, and on our test molecules r²SCAN's 2p shifts of Al, Si, P and S were on average 6 to 7% larger than all-electron PySCF's, by up to 0.6 eV, and some metals' were off by as large a share or more. A small shift whose initial- and final-state parts nearly cancel can be off by a larger one. A member with unlike atoms of an element gives the sort that its note names. Unless the quantity names an element, that atom can be of another element from one member to the next, as the one that binds comes first. Outside metals each face has its own zero, its vacuum level, so a change of binding energy between faces includes that of their potentials, and spectra wouldn't show it as it stands. Members can differ in their site and coverage, and their own records have the known errors."], "members": [{"member": "bare monoclinic HfO₂(-111)", "note": "4f7/2 of surface Hf bonded to 6 O and H; its sort is unchecked against measurements", "r²SCAN": 0.05, "HSE06": 0.07, "PBEsol": 0.03}, {"member": "fluorinated monoclinic HfO₂(-111), with 18.3 F per nm²", "note": "4f7/2 of surface Hf bonded to 3 O, 4 F and H; its sort is unchecked against measurements", "r²SCAN": 0.83, "HSE06": 0.86, "PBEsol": 0.77}, {"member": "hydroxylated monoclinic HfO₂(-111), with 2.3 terminal OH and 2.3 bridging OH per nm²", "note": "4f7/2 of surface Hf bonded to 6 O and H; its sort is unchecked against measurements", "r²SCAN": 0.19, "HSE06": 0.22, "PBEsol": 0.17}], "agreement": {"margin": 0.1, "all methods": {"on_each_member's_sign": {"agree": 2, "disagree": 0, "too_close_to_tell": 1}, "on_each_pair's_order": {"agree": 3, "disagree": 0}}, "HSE06 against r²SCAN": {"on_each_member's_sign": {"agree": 2, "disagree": 0, "too_close_to_tell": 1}, "on_each_pair's_order": {"agree": 3, "disagree": 0}, "mean_difference": 0.0267, "mean_absolute_difference_as_percent_of_the_mean_size": 7.5, "mean_absolute_difference_in_changes_between_members_as_percent_of_their_mean_size": 1.3}, "PBEsol against r²SCAN": {"on_each_member's_sign": {"agree": 2, "disagree": 0, "too_close_to_tell": 1}, "on_each_pair's_order": {"agree": 3, "disagree": 0}, "mean_difference": -0.0333, "mean_absolute_difference_as_percent_of_the_mean_size": 9.3, "mean_absolute_difference_in_changes_between_members_as_percent_of_their_mean_size": 5.1}}}]}